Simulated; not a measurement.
{"formula": "Sc3Au4", "space_group": "I4/mmm", "property": "Bader charges", "method": {"name": "r²SCAN, with Bader's analysis of the density", "program": "our DFT code", "known_error": "In our tests on over 100 crystals, our DFT code's and VASP's mean charges of an element differed by 0.01 e in the median, and by about 0.3 e at most, in perchlorates, where our DFT code's match a calculation with all the electrons."}, "notes": ["Sites are numbered by element in the order of the structure's list, and are given only where an element's atoms differ by 0.05 e or more.", "A Bader charge is not an oxidation state: in a salt it's usually smaller, and in an alloy it also counts how the atoms share the space.", "Our own script averages the atoms' charges, and gives any maximum of the density on a bond between two like atoms of a non-metal or metalloid to those atoms.", "Electrons between the atoms, as in an electride, count as an atom's unless the density has a maximum there.", "The values leave out spin–orbit coupling.", "The remaining notes are on the crystal's structure and ground state.", "r²SCAN can give a metal moments that are too large, or that the real one lacks, and can choose the wrong order."], "caution": "The crystal's structure or ground state is in some doubt; see the notes after the results.", "structure": {"cell": {"a": 3.57, "c": 21.14}, "sites": [["Sc", "2a", 0, 0, 0], ["Sc", "4e", 0, 0, 0.2978], ["Au", "4e", 0, 0, 0.1437], ["Au", "4e", 0, 0, 0.4332]], "relaxed_in": "r²SCAN", "starting_structure": "a calculated one from the Alexandria database"}, "values": {"mean_charges_e": {"Sc": 1.51, "Au": -1.13}, "charges_of_unlike_sites_e": {"Sc1": 1.7, "Sc2": 1.42, "Au1": -1.38, "Au2": -0.89}, "mean_basin_volumes_Å3": {"Sc": 11.9, "Au": 24.8}}, "ground_state": {"method": "r²SCAN", "program": "our DFT code", "energy_above_hull_meV_per_atom": 82, "magnetic_order": "antiferromagnetic", "kind_of_order_is_decided_in_this_method": false}, "notes_on_the_results": {"notes": ["The remaining notes are on the crystal's structure and ground state.", "The magnetic order is undecided, since the lowest states are too close to rank with confidence."]}, "run_times": {"this_property": ["Our DFT code, r²SCAN single point with Bader charges (14 atoms, 392 k-points, spin-polarised): 37 s on 16 vCPUs (AMD EPYC)."]}}